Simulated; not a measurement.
{"what": "One Ar atom of 25 eV hits a monolayer of WS₂, along the normal, as an ion from a plasma would", "aimed_at": "a point 0.1 Å from the highest atom, which is S", "series": "Other records change one of the energy, the projectile, the angle, the aim and the surface.", "method": "Born–Oppenheimer dynamics on r²SCAN forces from plane-wave PAW DFT in VASP, at a cutoff of 400 eV, with the PAW files S_GW, W_sv_GW and Ar_GW, the Γ point, Gaussian smearing of 0.08 eV and no dipole correction. Our script moved the atoms by velocity Verlet, with a varying time step. The slab was relaxed in r²SCAN, to forces of 0.01 eV/Å, and starts at rest, with no thermal or zero-point motion. The Ar arrives as a neutral atom with 25 eV far from the surface, and stands for an ion that has been neutralised on its way in. Atoms over 7.1 Å to the side of the first contact have a weak friction, which takes up what would have spread sideways, unless the projectile has touched them or they're off their sites. Spin-polarised states are tried as atoms come loose. They're also tried every 70 steps while a bond is broken. If a trial's state is lower, and the atom or group that gains the moment is loose, that gets the difference back as motion, having been pulled back by too high a state. Otherwise the difference is lost. Whatever comes clear of the slab is taken out of the cell, and its energy is corrected for the rest of its way by calculating it and the slab apart. The run ends 60 fs after the last atom had 1 eV or was on its way out, or at a limit of time or steps. It goes on for up to 510 fs after the hardest collision while a halogen, or a projectile heavier than He, is driven in and most of the energy is potential, since it may then rebound. If a bond has changed, or the slab has gained or lost an atom, it's then relaxed with its back held, which is a sudden quench.", "surface": "The sheet has the bulk crystal's lattice, and hangs free. For this impact it was repeated sideways, to 2.25 times the area. The cell is W₃₆S₇₂, over 313 Å², and 3.1 Å thick.", "known_errors": "This is one trajectory, and no yield or mean. The first collision changes smoothly with the aim and the energy, but what leaves and what damage stays can change wholly with a shift of a few tenths of an Å, as a real surface's vibrations would bring. The surface is undamaged, where one under a plasma is soon disordered. The electrons stay in their ground state, so an ion's neutralisation energy and any heating of the electrons are left out. The usual cells' sizes and frictions were tested with the learned potential NEP89 and a ZBL repulsion, on 780 impacts of Ar at 25 to 75 eV on 13 surfaces, against cells of about 800 to 1,500 atoms, which for the amorphous ones were wider but no deeper. The projectile's fate was the same in 97%, and the energy that it kept differed by a mean 0.4% of the impact's. Where either cell lost an atom off its top, both lost as many in about 70%. The counts of broken bonds differed by 28% of their mean. The sheet has no substrate, which would stiffen it, and could catch or send back what passes through. This sort of impact hasn't been checked against measurements.", "depths": "Depths count down from the host's top, which is the highest atom of its own elements in the slab at rest, outside any loose molecule, and are negative above that. Bonds are judged by distance.", "first_atoms_near_the_line_of_flight_in_r²SCAN": [{"atom": "S", "depth_Å": 0.0, "off_the_line_by_Å": 0.1, "bonded_to": "3 W", "its_shortest_bond_Å": 2.41, "Bader_charge_e": -0.7}, {"atom": "W", "depth_Å": 1.56, "off_the_line_by_Å": 1.73, "bonded_to": "6 S", "its_shortest_bond_Å": 2.41, "Bader_charge_e": 1.41}, {"atom": "W", "depth_Å": 1.56, "off_the_line_by_Å": 1.87, "bonded_to": "6 S", "its_shortest_bond_Å": 2.41, "Bader_charge_e": 1.41}, {"atom": "W", "depth_Å": 1.56, "off_the_line_by_Å": 1.9, "bonded_to": "6 S", "its_shortest_bond_Å": 2.41, "Bader_charge_e": 1.41}], "the_hardest_collision": {"about": "The step with the greatest force on the projectile, before anything had left. Its potential energy counts from the slab at rest and the projectile far away, and is a single point in each method on r²SCAN's structures.", "fs": 25.8, "depth_Å": -1.29, "nearest_atom": "S", "distance_Å": 1.6, "r²SCAN_force_eV_per_Å": 29.0, "the_projectile's_kinetic_energy_eV": 6.42, "potential_energy_eV": {"r²SCAN": 12.69, "r²SCAN+rVV10": 12.52, "PBEsol": 11.97, "RPBE": 13.1, "HSE06": 12.87}, "the_methods'_spread": "1.13 eV, which is 5% of the impact's energy", "potential_energy_in_tests_eV": {"r²SCAN with a cutoff of 600 eV": 12.67}}, "afterwards": {"about": "The slab was relaxed in r²SCAN to forces of 0.07 eV/Å, which can leave a few tenths of an eV of strain. The lasting energy is that of this slab, and of each atom or group that was taken out, relaxed and at rest, over the untouched slab's and the free projectile's. The other methods' are single points on r²SCAN's structures. One k-point couples the damage to its periodic images, so each method's value includes +0.02 eV, by which a shifted 2×2 mesh changes r²SCAN's on the same structures. Places are given less the layer's own drift and ripples.", "lasting_energy_eV (negative is downhill)": {"r²SCAN": 6.85, "r²SCAN+rVV10": 7.28, "PBEsol": 7.47, "RPBE": 5.53}, "methods_on_its_sign": "they agree", "starting_places_with_no_like_atom_within_1_Å": "2 S"}, "starting_structure": {"about": "36 atoms at and beneath the first contact, relaxed in r²SCAN. All places are in Cartesian Å, with x and y from the aim, and z from the host's top. The line of flight crosses x = y = 0 at z = 0.00.", "cell": [[-9.512, 16.475, 0.0], [-9.512, -16.475, 0.0], [0.0, 0.0, 17.1]], "r²SCAN_gap_on_these_k-points_eV": 2.03, "atoms": ["S -0.09 -0.03 0.00", "S 3.08 -0.03 0.00", "S 1.49 2.71 0.00", "S 1.49 -2.78 0.00", "S -1.68 2.71 0.00", "S -1.68 -2.78 0.00", "S -3.26 -0.03 0.00", "S 4.66 2.71 0.00", "S 4.66 -2.78 0.00", "S -0.09 5.46 0.00", "S -0.09 -5.53 0.00", "S -4.85 2.71 0.00", "S -4.85 -2.78 0.00", "S 6.25 -0.03 0.00", "S 3.08 5.46 0.00", "W 1.49 0.88 -1.56", "W -0.09 -1.86 -1.56", "W -1.68 0.88 -1.56", "W 3.08 -1.87 -1.56", "W -0.09 3.63 -1.56", "W -3.26 -1.86 -1.56", "W 4.66 0.88 -1.56", "W 3.08 3.63 -1.56", "W 1.49 -4.61 -1.56", "W -3.26 3.63 -1.56", "W -1.68 -4.61 -1.56", "W -4.85 0.88 -1.56", "S -0.09 -0.03 -3.13", "S 3.08 -0.03 -3.13", "S 1.49 2.71 -3.13", "S 1.49 -2.78 -3.13", "S -1.68 2.71 -3.13", "S -1.68 -2.78 -3.13", "S -3.26 -0.03 -3.13", "S 4.66 2.71 -3.13", "S 4.66 -2.78 -3.13"]}, "run_times": ["r²SCAN relaxation in VASP (108 atoms): 1,420 s on 32 vCPUs (Intel Xeon).", "single points of a free atom or molecule in VASP, in several spin states (r²SCAN), 3 runs (1 to 2 atoms): 32 to 54 s each on 16 vCPUs (AMD EPYC, Intel Xeon).", "a leg of a r²SCAN trajectory in VASP, 3 runs (109 atoms): 4,751 to 7,496 s each on 32 vCPUs (AMD EPYC).", "r²SCAN relaxation in VASP, after an impact (106 atoms): 8,394 s on 32 vCPUs (AMD EPYC).", "single points in VASP (r²SCAN, r²SCAN+rVV10, PBEsol, RPBE), 3 runs (106 to 109 atoms): 535 to 752 s each on 32 vCPUs (AMD EPYC, Intel Xeon).", "single points of a free atom or molecule in VASP, in several spin states (r²SCAN, r²SCAN+rVV10, PBEsol, RPBE), 2 runs (1 to 2 atoms): 54 to 238 s each on 16 vCPUs (AMD EPYC).", "r²SCAN relaxation in VASP, after an impact (2 atoms): 133 s on 4 vCPUs (Intel Xeon).", "single point in VASP (r²SCAN), 4 runs (106 to 109 atoms): 582 to 1,304 s each on 32 vCPUs (AMD EPYC, Intel Xeon).", "r²SCAN single point in VASP, with Bader's charges by critic2 (108 atoms): 315 s on 32 vCPUs (AMD EPYC).", "single points in VASP (r²SCAN, HSE06), 2 runs (108 to 109 atoms): 3,819 to 5,404 s each on 32 vCPUs (AMD EPYC).", "single points of a free atom or molecule in VASP, in several spin states (r²SCAN, HSE06) (1 atoms): 52 s on 16 vCPUs (AMD EPYC)."]}